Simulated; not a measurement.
{"formula": "LiBiHg2S4", "space_group": "I-42m", "property": "relaxed structure and formation energy", "method": {"name": "r²SCAN+rVV10", "program": "dft"}, "notes": ["A learned potential took the relaxation's first steps, and DFT finished it. No distortion of lower symmetry was looked for, except any that an order of spins or orbitals brings, so the crystal may be unstable against one.", "The values with spin–orbit coupling rest on a further run, with no atom moved. All the others leave it out. In our tests on four compounds of Pb, formation energies lay 0.12 eV per atom below measured enthalpies on average without the coupling, and 0.03 below with it.", "The hull is built from a list of measured and predicted phases of these elements, in the same method. Most of those were relaxed by a learned potential and then loosely by DFT, which in a few left the potential's cell as it was.", "Without spin–orbit coupling, which lowers free atoms of Tl, Pb, Bi and Po, the cohesive energy is too high.", "Our list of phases has no other structure of this formula, so none was compared.", "Without spin–orbit coupling, the gap in r²SCAN+rVV10 of a compound of Pb, Bi or Po can be far wider than the real one, as it is in PbTe and Bi₂Te₃.", "With spin–orbit coupling a gap in r²SCAN+rVV10 is usually too narrow, so it needn't be nearer the real one than the gap without."], "values": {"formation_energy_eV_per_atom": -0.447, "energy_above_hull_meV_per_atom": 108, "cohesive_energy_eV_per_atom": 2.69, "band_gap_eV": 1.4, "gap_is_direct": false, "least_direct_gap_eV": 2.1, "density_g_per_cm3": 6.04, "volume_Å3_per_atom": 25.63, "magnetic_order": "none", "formation_energy_with_spin_orbit_eV_per_atom": -0.417, "band_gap_with_spin_orbit_eV": 1.22, "least_direct_gap_with_spin_orbit_eV": 1.58, "dimensions_of_bonding": 3, "is_polar": false, "nearest_neighbours_Å": {"Li–S": 2.41, "Hg–S": 2.56, "Bi–S": 2.7}, "neighbours": {"Li": "4 S at 2.41 Å [LiS₄ tetrahedron, angles 104 to 112°]", "Bi": "4 S at 2.70 Å [BiS₄ tetrahedron, angles 107 to 114°]", "Hg": "4 S at 2.56 Å [HgS₄ tetrahedron]", "S": "1 Li at 2.41 Å, 2 Hg at 2.56 Å and 1 Bi at 2.70 Å"}, "lowest_mixture_of_other_formulas": [{"formula": "HgS", "space_group": "P3_221", "share_of_atoms": 0.5, "formation_energy_eV_per_atom": -0.242, "structure_is_from": "the Materials Project"}, {"formula": "LiBiS2", "space_group": "R-3m", "share_of_atoms": 0.5, "formation_energy_eV_per_atom": -0.868, "structure_is_from": "the Materials Project"}], "energy_above_that_mixture_meV_per_atom": 108}, "structure": {"cell": {"a": 5.893, "c": 11.809}, "sites": [["Li", "2a", 0, 0, 0], ["Bi", "2b", 0, 0, 0.5], ["Hg", "4d", 0, 0.5, 0.25], ["S", "8i", 0.2286, 0.2286, 0.125]], "relaxed_in": "r²SCAN+rVV10", "before_relaxation": {"source": "a calculated one from the Alexandria database", "space_group": "I-42m", "cell": {"a": 5.986, "c": 12.003}, "sites": [["Li", "2a", 0, 0, 0], ["Bi", "2b", 0, 0, 0.5], ["Hg", "4d", 0, 0.5, 0.25], ["S", "8i", 0.2314, 0.2314, 0.1246]]}}, "notes_on_the_results": {"notes": ["Through its 4 S, Li shares corners with 4 Bi and 8 Hg. Through its 4 S, Bi shares corners with 4 Li and 8 Hg. Through its 4 S, Hg shares corners with 4 Li, 4 Bi and 4 Hg (Hg–S–Hg 109°).", "The formation energy is relative to bcc Li, rhombohedral Bi, solid Hg and orthorhombic S₈.", "No moments survive from a start with parallel spins.", "The band gap is indirect, from the zone-boundary point k = (0.5, 0, 0.5) to the zone-boundary point k = (0.5, 0.5, 0). The least direct gap lies at a point near k = (0.08, 0, 0). Here k is in the reciprocal axes of the conventional cell."], "on_the_method": {"known_error": "On compounds with a large volume per atom in our tests, it missed measured formation enthalpies by 0.06 eV per atom and volumes by 1.7% on average. Its competing phases and elements may have used any of our builds. Put on one zero, their energies agreed within 0.13 meV per atom in nine of ten, but about one magnetic run in fifty ended in another state."}}, "run_times": {"relaxation_and_ground_state": ["The learned potential PET-MAD, first guess at the structure, which DFT may not use (8 atoms): 10 s on 4 vCPUs (AMD EPYC).", "r²SCAN+rVV10 single point, 3 runs (8 atoms): from 4 s (32 k-points) to 6 s (200 k-points) on 4 vCPUs (AMD EPYC), summing to 15 s.", "r²SCAN+rVV10 relaxation (8 atoms, 75 k-points, 6 steps): 7 s on 4 vCPUs (AMD EPYC).", "r²SCAN+rVV10 single point with band energies, 4 runs (8 atoms, 75 k-points): from 6 s (bands at 15 k-points) to 9 s (bands at 30 k-points) on 4 vCPUs (AMD EPYC), summing to 32 s.", "r²SCAN+rVV10+SOC single point with band energies, 2 runs (8 atoms, 32 k-points): 4 s (bands at 10 k-points) and 14 s (with a search for the band edges over many further k-points) on 16 vCPUs.", "Together these used 9.1 vCPU-minutes."]}}